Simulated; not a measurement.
{"formula": "Cs4USe5", "space_group": "I4", "property": "lattice thermal conductivity", "of": {"temperature_K": 600}, "method": {"name": "the phonons' Boltzmann equation with three-phonon, four-phonon and isotope scattering, and wave-like tunnelling between branches, on forces from r²SCAN+rVV10", "program": "The DFT code, phono3py 4.13 and FourPhonon 1.3, with our own scripts for the force constants", "known_error": "In our tests near 300 K, some in PBEsol, crystals that were too anharmonic for this method or had imaginary modes came out at 0.3 to 4 times the measured value."}, "notes": ["The crystal is taken as perfectly ordered, and any mixing of its elements on one kind of site, as in a solid solution, would usually lower the conductivity, and greatly if their masses differ widely.", "An element's sites are numbered in the order in which the structure lists them.", "Wavevectors q are in the reciprocal axes of the conventional cell.", "The vibrations are calculated without spin–orbit coupling, which can shift them with such heavy atoms.", "The remaining notes are on the crystal's structure and ground state.", "With spin–orbit coupling a gap in r²SCAN+rVV10 is usually too narrow, so it needn't be nearer the real one than the gap without."], "caution": "Some of these results are doubtful; see the notes after them.", "structure": {"cell": {"a": 10.685, "c": 6.951}, "sites": [["Cs", "8c", 0.0788, 0.3116, 0], ["U", "2a", 0, 0, 0.468], ["Se", "2a", 0, 0, 0.0905], ["Se", "8c", 0.0886, 0.2304, 0.5026]], "relaxed_in": "r²SCAN+rVV10", "starting_structure": "a calculated one from the Open Quantum Materials Database"}, "values": {"conductivity_W_per_m_K": null}, "ground_state": {"method": "r²SCAN+rVV10", "program": "dft", "energy_above_hull_meV_per_atom": 76, "magnetic_order": "none"}, "notes_on_the_results": {"notes": ["The conductivity isn't settled, since in displacements as large as thermal motion's at 600 K the cubic forces are 32.0% of the harmonic ones, and we trust force constants of the lattice at rest only up to 30%. The fitted force constants give no imaginary phonon.", "Its phonons' widths are on average 10.1% of their frequencies, where we trust this perturbation theory only up to 8%. The solution itself came to 0.33 W/(m K), as a mean over directions. That and the figures below may be far off, and count as no values. In our tests, crystals that were too anharmonic mostly came out at 0.4 to 0.9 times their measured conductivities, but CuI at 4 times. The force constants were fitted to the forces in 142 randomly displaced supercells, with Born charges found by perturbation theory with r²SCAN.", "By direction, the solution came to 0.30 W/(m K) in the plane of a and b, and 0.38 along c.", "The heat capacity is 1.04 MJ/(m³ K). In displacements as large as classical thermal motion's, the cubic forces are 32% of the harmonic ones. The strongest bonds set that figure, which says little of a loosely held atom. Over all the modes, most of which carry little heat, the phonons' widths are on average 10.1% of their frequencies. Four-phonon collisions make 19% of the scattering of those that carry the heat.", "Half of the heat is carried by phonons below 18 cm⁻¹, and nine tenths below 52, in a spectrum that reaches 235 and whose widest gap runs from 117 to 164. Half is carried by free paths of over 4.7 nm, in modes that hold 1.3% of the heat capacity. Half is carried by phonons that are faster than 1.0 km/s, and half by those that live longer than 4.3 ps. These medians follow whichever modes still carry the heat, so more scattering can raise them.", "By frequency, in steps of 10 cm⁻¹ from zero, the shares of the heat are 24, 30, 17, 12, 7, 3, 2 and 1%, with 5% above 80. By branch, counted from the lowest at each wavevector, the first 6 carry 30, 25, 16, 7, 5 and 3%, and the other 24 together 13%.", "These are the 8 modes with the largest shares of the heat on this mesh of 882 wavevectors, each with its number of equivalent wavevectors, its frequency, speed and lifetime, and their joint share: branch 1 at q = (1/7, 0, 0), ×4, 4 cm⁻¹, 0.97 km/s, 160 ps, 5.6%; branch 2 at q = (1/7, 0, 0), ×4, 6 cm⁻¹, 1.7 km/s, 43 ps, 4.5%; branch 1 at q = (1/7, 0, 1/9), ×8, 8 cm⁻¹, 1.4 km/s, 31 ps, 4.2%; branch 1 at q = (0, 0, 1/9), ×2, 5 cm⁻¹, 1.0 km/s, 97 ps, 2.5%; branch 1 at q = (1/7, 1/7, 0), ×4, 6 cm⁻¹, 0.92 km/s, 86 ps, 2.4%; branch 2 at q = (0, 0, 1/9), ×2, 5 cm⁻¹, 1.0 km/s, 92 ps, 2.2%; branch 3 at q = (1/7, 0, 1/9), ×8, 14 cm⁻¹, 2.0 km/s, 7.5 ps, 2.2%; branch 3 at q = (1/7, 0, 0), ×4, 11 cm⁻¹, 2.5 km/s, 7.2 ps, 1.7%. The modes nearest Γ also stand for the longer waves that the mesh misses, so their shares, and those of the lowest frequencies, depend on the mesh. The four-phonon rates are sampled at random, so the lifetime and share of a mode that is scattered mostly that way can be far off.", "It would be 19% higher without four-phonon scattering, the same with one isotope of each element, and the same by relaxation times, which treat every collision as resisting the flow. Tunnelling between modes gives 35% of it, or 0.11 W/(m K), which is left out of the shares of the heat above. Our own correction for the longest sound waves, which phono3py's mesh samples poorly, gives 8% of the conductivity. In grains of 100 nm, whose walls scatter every phonon, it is 0.29 W/(m K), or 88% as much. That includes 0.11 W/(m K) of tunnelling, which was calculated again with the walls' scattering added to the modes' widths. Of the heat in those grains, tunnelling aside, half is carried below 22 cm⁻¹ and nine tenths below 55, and the lowest three branches carry 66%. With tunnelling, the conductivity within such a grain is 0.26 W/(m K) along a, 0.26 along b and 0.35 along c. Tunnelling isn't calculated again for the mean values without four-phonon scattering and with one isotope of each element, but is held at 0.11 W/(m K).", "By the fitted force constants, the lowest optical mode at Γ is 27 cm⁻¹, moving the atoms mostly along c, with 54% of its kinetic energy on Cs and 46% on Se (46% on Se2); and the lowest mode of the waves that double the cell, at q = (1/2, 1/2, 0), is 14 cm⁻¹, moving the atoms mostly along c, with 48% of its kinetic energy on Cs, 38% on Se (33% on Se2) and 14% on U. Under 40 cm⁻¹ the fit can be off by tens of cm⁻¹, and can hide a weak instability. A mode can be low because its atoms are heavy, so these shares needn't show which atom is held most loosely.", "At 600 K its phonons are strongly damped. Heat then also shifts their frequencies, which is left out, and can change the value by a third or more.", "A separate calculation of its harmonic spectrum, by frozen waves, found no imaginary mode at its own wavevectors.", "The remaining notes are on the crystal's structure and ground state.", "Another structure of this formula, one built by analogy with a form of K₄UO₅, in space group P-1, lies 54 meV per atom below the crystal.", "At its size, the gap in r²SCAN+rVV10 is typically 20 to 40% too narrow, by our tests, and can be under half the real one."]}, "run_times": {"this_property": ["Drawing of randomly displaced supercells: 2 s on 4 vCPUs (Intel Xeon).", "r²SCAN+rVV10 single point, 14 runs (30 atoms, 4 k-points): 31 to 56 s each on 4 vCPUs (Intel Xeon), summing to 11 min.", "r²SCAN+rVV10 single point, 132 runs: from 6 s (30 atoms, 2×2×2 k-mesh) to 79 s (50 atoms, 12 k-points) on 16 vCPUs, summing to 59 min.", "r²SCAN DFPT permittivity and Born charges with their ground state (10 atoms, 81 k-points, 160-point k-mesh for the field's response in a reduced basis): 2.9 min on 16 vCPUs (AMD EPYC).", "phono3py and FourPhonon, phonon Boltzmann transport with three-phonon scattering and randomly sampled four-phonon processes, after a fit of force constants to given forces (10 atoms, 882 three-phonon q-points): 2.5 min on 16 vCPUs (Intel Xeon).", "Together these used 18 vCPU-hours."]}}